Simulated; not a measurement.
{"formula": "RbCaTiBr6", "space_group": "C2/c", "property": "effective masses", "method": {"name": "r²SCAN+U+rVV10 without spin–orbit coupling or phonons, as the bare bands' conductivity masses, averaged over each edge's carriers at 300 K", "program": "The DFT code and BoltzTraP2 26.3.1"}, "notes": ["A carrier's mass is the harmonic mean over directions.", "The distance to the next band is the least at one k-point, among the states within 0.1 eV of the edge.", "A density-of-states mass is that of one band with both spins which would hold as many carriers.", "The moments are held in their order, which a real crystal may have lost at 300 K. Another order, even of nearly the same energy, can halve or double a heavy mass.", "These masses can depend strongly on the U, and with the same U two codes differed by a quarter in one of our tests. Real carriers in such a crystal may hop as small polarons, which are left out.", "Coordinates of k are in the reciprocal axes of the conventional cell.", "The remaining notes are on the crystal's structure and ground state.", "In our tests on five chlorides and bromides, the gap in r²SCAN with a U was up to 1.5 eV too narrow.", "r²SCAN+U+rVV10 can choose the wrong magnetic order, or give one to a crystal that really has none.", "A U can give moments to a compound with one d electron that really has none, as it does the metal SrVO₃, and VO₂, whose ions really pair.", "With a U, an order of the d orbitals can distort a crystal far more than it really does."], "caution": "Some of these results are doubtful; see the notes after them.", "values": {"electron_mass_mₑ": 19, "electron_masses_by_direction_mₑ": {"along a": 9.9, "along b": 29, "along c": 45}, "electron_density_of_states_mass_mₑ": 7.5, "effective_density_of_conduction_states_at_300_K_per_cm3": 5.2e+20, "conduction_bottom_at": "Γ", "distance_to_the_next_conduction_band_of_its_spin_eV": 0.0, "distance_to_the_conduction_bottom_of_the_other_spin_eV": 0.67, "hole_mass_mₑ": 11, "hole_masses_by_direction_mₑ": {"at 5° from a": 5.7, "along b": 15, "at 5° from the normal to the ab plane": 34}, "hole_density_of_states_mass_mₑ": 4.8, "effective_density_of_valence_states_at_300_K_per_cm3": 2.6e+20, "valence_top_at": "zone-boundary point k = (0, 1, 0)", "distance_to_the_next_valence_band_of_its_spin_eV": 0.0, "distance_to_the_valence_top_of_the_other_spin_eV": 1.15}, "structure": {"cell": {"a": 7.171, "b": 12.302, "c": 14.467, "beta": 90.43}, "sites": [["Rb", "4a", 0, 0, 0], ["Ca", "4e", 0, 0.3324, 0.25], ["Ti", "4e", 0, 0.6681, 0.25], ["Br", "8f", 0.1311, 0.4859, 0.8566], ["Br", "8f", 0.165, 0.1928, 0.8571], ["Br", "8f", 0.2058, 0.1766, 0.3565]], "relaxed_in": "r²SCAN+U+rVV10 (U = 1.4 eV on Ti)", "starting_structure": "a calculated one from the Alexandria database"}, "ground_state": {"method": "r²SCAN+U+rVV10", "program": "dft", "energy_above_hull_meV_per_atom": 35, "magnetic_order": "ferromagnetic", "kind_of_order_is_decided_in_this_method": false}, "notes_on_the_results": {"notes": ["The conduction band comes within 0.02 eV of its bottom at the zone-boundary point k = (0, 1, 0) too.", "The remaining notes are on the crystal's structure and ground state.", "The crystal's relaxation began in space group P-31c with 18 atoms in the primitive cell, and didn't keep that symmetry.", "The magnetic order is undecided, since the lowest states are too close to rank with confidence. The spins lie 7.1 Å or more apart and hardly couple, so they would be paramagnetic at all but the lowest temperatures."], "on_the_method": {"known_error": "We have no test on magnets or on bands as narrow as its electrons' and holes', whose masses depend strongly on the functional and the U, and whose real carriers often hop as small polarons."}}, "run_times": {"this_property": ["r²SCAN+U+rVV10 single point with band energies, 4 runs (18 atoms, 75 k-points, spin-polarised): from 28 s (bands at 32 k-points) to 3.0 min (bands at 320 k-points) on 16 vCPUs (Intel Xeon), summing to 6.2 min.", "BoltzTraP2, band interpolation and Boltzmann transport (18 atoms, 6 bands, 106 irreducible k-points): 2 s on 4 vCPUs (AMD EPYC).", "Together these used 99 vCPU-minutes."]}}